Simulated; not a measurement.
{"formula": "CsZn2PuBr8", "space_group": "R-3", "property": "electric field gradients and quadrupole couplings", "method": {"name": "r²SCAN+U (U = 1 eV on Pu)", "program": "dft", "known_error": "In our tests on 74 crystals, none a known magnet or with a U, 83 quadrupole couplings lay typically 10% from the measured ones, but small ones can be far off, and in four salts with nearly degenerate d orbitals Fe's Mössbauer splittings were mostly 1.6 to 3 times too large."}, "notes": ["The gradients are for atoms at rest. Vzz is the tensor's principal value of largest size. A coupling is the size of eQVzz/h, for the isotope's tabulated quadrupole moment Q (Stone, IAEA, INDC(NDS)-0833, 2021). A site's number counts its element's sites in the structure's order.", "Spin–orbit coupling is left out, which can move the gradients at and beside Pu. In our tests it moved some heavy elements' by next to nothing, and Bi's in Bi₂Se₃ by over half.", "The gradients are those of the magnetic state, whose order, uneven filling of the orbitals or slight distortion can give a site a gradient or an asymmetry that the structure's symmetry forbids. Where it makes a site's atoms differ, the largest is given. An NQR line leaves out the hyperfine field of that order, which would split it.", "The remaining notes are on the crystal's structure and ground state.", "With spin–orbit coupling a gap in r²SCAN+U is usually too narrow, so it needn't be nearer the real one than the gap without.", "r²SCAN+U can choose the wrong magnetic order, or give one to a crystal that really has none."], "caution": "Some of these results are doubtful; see the notes after them.", "structure": {"cell": {"a": 6.867, "c": 30.2}, "sites": [["Cs", "3a", 0, 0, 0], ["Zn", "6c", 0, 0, 0.2519], ["Pu", "3b", 0, 0, 0.5], ["Br", "6c", 0, 0, 0.3288], ["Br", "18f", -0.0056, 0.3219, 0.1105]], "relaxed_in": "r²SCAN+U (U = 1 eV on Pu)", "starting_structure": "a calculated one from the Alexandria database"}, "values": {"sites": {"Cs": {"Vzz_1e21_V_per_m2": 3.73, "asymmetry": 0.05, "isotope": "133Cs", "quadrupole_coupling_size_MHz": 0.309, "highest_NQR_line_MHz": 0.066}, "Zn": {"Vzz_1e21_V_per_m2": -4.26, "asymmetry": 0.03, "isotope": "67Zn", "quadrupole_coupling_size_MHz": 12.6, "highest_NQR_line_MHz": 3.77}, "Pu": {"Vzz_1e21_V_per_m2": null}, "Br1": {"Vzz_1e21_V_per_m2": 29.8, "asymmetry": 0.0, "Vzz_axis": "along c (towards a neighbouring Zn)", "isotope": "79Br", "quadrupole_coupling_size_MHz": 223, "highest_NQR_line_MHz": 111}, "Br2": {"Vzz_1e21_V_per_m2": 21.1, "asymmetry": 0.62, "isotope": "79Br", "quadrupole_coupling_size_MHz": 158, "highest_NQR_line_MHz": 83.6}}}, "ground_state": {"method": "r²SCAN+U", "program": "dft", "energy_above_hull_meV_per_atom": 36, "magnetic_order": "ferromagnetic", "kind_of_order_is_decided_in_this_method": false}, "notes_on_the_results": {"notes": ["In 10²¹ V/m², Vzz comes out as −6.38 (asymmetry 0.91) at Pu. That isn't given as a value, since the f shell may be partly filled, and this calculation can't be relied on for which of its orbitals are filled.", "By Löwdin's projections, Br1's p orbital along the axis of Vzz holds 1.73 electrons, and the two across it 1.92 each on average; Br2's p orbital along the axis of Vzz holds 1.74 electrons, and the two across it 1.86 each on average. These counts move charge from anions to cations, so they compare only between sites with like neighbours, and to about 0.03 electron. In our tests an imbalance of under 0.2 electron followed the gradient poorly.", "Where the asymmetry is near 1, Vzz's sign and axis say little.", "The remaining notes are on the crystal's structure and ground state.", "The ground state's moments on plutonium are the spins alone, without the orbital moments that spin–orbit coupling brings. The real moments on plutonium, and their order, may be quite different, or they may vanish.", "The magnetic order is undecided, since the lowest states are too close to rank with confidence.", "An order of the f orbitals strains the crystal by up to 0.4%, which is averaged out in the structure that is given.", "The electrons with a U may settle in several states, and this is the lowest that a search found in this cell."]}, "run_times": {"this_property": ["r²SCAN+U single point with electric field gradients (12 atoms, 120 k-points, spin-polarised): 80 s on 16 vCPUs (Intel Xeon).", "r²SCAN+U single point (12 atoms, 120 k-points, spin-polarised): 89 s on 16 vCPUs (Intel Xeon).", "Together these used 45 vCPU-minutes."]}}